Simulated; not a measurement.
{"formula": "GdMoO4", "space_group": "I4_1/amd", "property": "Bader charges", "method": {"name": "r²SCAN+U (U = 2.7 eV on Mo), with Bader's analysis of the density", "program": "our DFT code", "known_error": "In our tests on over 100 crystals, our DFT code's and VASP's mean charges of an element differed by 0.01 e in the median, and by about 0.3 e at most, in perchlorates, where our DFT code's match a calculation with all the electrons."}, "notes": ["A Bader charge is not an oxidation state: in a salt it's usually smaller, and in an alloy it also counts how the atoms share the space.", "Our own script averages the atoms' charges, and gives any maximum of the density on a bond between two like atoms of a non-metal or metalloid to those atoms.", "The remaining notes are on the crystal's structure and ground state.", "The gap in r²SCAN+U may be too narrow, but a U on Mo or W can also open a gap in a crystal that is really a metal.", "r²SCAN+U can choose the wrong magnetic order, or give one to a crystal that really has none."], "structure": {"origin_choice": 2, "cell": {"a": 7.276, "c": 6.691}, "sites": [["Gd", "4a", 0, 0.75, 0.125], ["Mo", "4b", 0, 0.25, 0.375], ["O", "16h", 0, 0.0654, 0.189]], "relaxed_in": "r²SCAN+U (U = 2.7 eV on Mo)", "starting_structure": "a guess, made by putting other elements into another crystal's structure, and relaxing or resizing it with learned potentials"}, "values": {"mean_charges_e": {"Gd": 2.25, "Mo": 2.49, "O": -1.19}, "mean_basin_volumes_Å3": {"Gd": 14.1, "Mo": 12.6, "O": 15.5}}, "ground_state": {"method": "r²SCAN+U", "program": "our DFT code", "energy_above_hull_meV_per_atom": 116, "magnetic_order": "antiferromagnetic"}, "run_times": {"this_property": ["Our DFT code, r²SCAN+U single point with Bader charges (24 atoms, 108 k-points, spin-polarised): 31 s on 16 vCPUs (AMD EPYC)."]}}